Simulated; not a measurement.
{"formula": "SrCaGa2", "space_group": "Cmcm", "property": "plasma frequency and Fermi velocity", "method": {"name": "r²SCAN", "program": "The DFT code and BoltzTraP2 26.3.1", "known_error": "In our tests on 28 metals, its plasma frequencies missed the measured ones by 13% in the median and were mostly too high, most of all in the magnets Fe and FeSn, at 1.7 and 2.6 times the measured."}, "notes": ["BoltzTraP2 interpolated the bands from 414 irreducible k-points. The sums over the Fermi surface are at 300 K, without spin–orbit coupling. The plasma frequency is Drude's, unscreened. All electrons are taken to have one mean free path λ, which isn't calculated. Correlations that make electrons heavier are left out."], "values": {"plasma_frequency_eV": 2.74, "rms_fermi_velocity_1e5_m_per_s": 2.97, "resistivity_times_mean_free_path_1e-16_ohm_m2": 21.2, "lowest_plasma_frequency_eV": 1.71, "highest_plasma_frequency_eV": 3.33, "resistivity_times_mean_free_path_along_best_axis_1e-16_ohm_m2": 13.6, "resistivity_times_mean_free_path_along_worst_axis_1e-16_ohm_m2": 47.0}, "structure": {"cell": {"a": 4.54, "b": 14.471, "c": 7.066}, "sites": [["Sr", "4c", 0, 0.2248, 0.25], ["Ca", "4c", 0, 0.9527, 0.25], ["Ga", "8f", 0, 0.4165, 0.5682]], "relaxed_in": "r²SCAN", "starting_structure": "a calculated one from the Alexandria database"}, "ground_state": {"method": "r²SCAN", "program": "dft", "energy_above_hull_meV_per_atom": 43, "magnetic_order": "none"}, "notes_on_the_results": {"notes": ["The plasma frequency is 3.33 eV along c, 2.93 along a and 1.71 along b, with a root mean square of 2.74. On their own k-mesh, these sums have 0.95 states per eV and atom at the Fermi level.", "The resistivity times λ is 13.6 × 10⁻¹⁶ Ω m² along c, 21.3 along a and 47.0 along b, with a harmonic mean of 21.2.", "The remaining notes are on the crystal's structure and ground state.", "Another structure of this formula, one from Alexandria in space group Amm2, lies 18 meV per atom below the crystal."]}, "run_times": {"this_property": ["r²SCAN single point with band energies (8 atoms, 192 k-points, bands at 70 k-points): 22 s on 4 vCPUs (Intel Xeon).", "r²SCAN single point with band energies, 4 runs (8 atoms, 192 k-points): from 10 s (bands at 168 k-points) to 14 s (bands at 320 k-points) on 16 vCPUs (AMD EPYC), summing to 48 s.", "BoltzTraP2, band interpolation and Boltzmann transport, 3 runs (8 atoms, 6 bands): from 2 s (70 irreducible k-points) to 4 s (414 irreducible k-points) on 4 vCPUs (AMD EPYC), summing to 10 s.", "Together these used 15 vCPU-minutes."]}}